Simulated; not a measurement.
{"formula": "RbFeF4", "space_group": "P4/mbm", "property": "dielectric response", "method": {"name": "r²SCAN+U (U = 2.5 eV on Fe) finite displacements for the vibrations and the Born charges, by forces and Berry phases, and HSE06 perturbation theory for the electronic permittivity, at 0 K, in its magnetic order", "program": "dft", "known_error": "In our tests of this method on magnetic insulators in which HSE06 gave a value, most of them with a U, the electronic permittivity was typically 5% from the measured one (12 crystals, whose mean errors reached 10%), and the static one typically 7% (15, many measured at room temperature, whose mean errors reached 21%)."}, "notes": ["Perturbation theory here doesn't take r²SCAN with spin, so the electronic permittivity is HSE06's, on the same structure.", "The indices and the reflectance, at normal incidence, hold well below the gap and above the vibrations, and the polarisability is by Clausius and Mossotti's relation. A single permittivity is a mean over directions, and the single index and the reflectance follow from the mean electronic permittivity. The principal indices are listed lowest first, and the birefringence is their spread.", "Tensors have x along a and y in the plane of a and b, and a Born tensor is that of the atom at its site's listed position, with a row for each direction of the field. An element's sites are numbered in the structure's order.", "The listed frequencies are harmonic, at Γ and transverse, with each degenerate set given once, and a negative one is imaginary. Stability away from Γ wasn't calculated.", "The remaining notes are on the crystal's structure and ground state.", "A real form can lie above another if it is made at high pressure or temperature. DFT can also misrank two forms, as r²SCAN puts rutile above anatase, and hcp Co above bcc.", "In our tests on five chlorides and bromides, the gap in r²SCAN with a U was up to 1.5 eV too narrow. We have tested no fluoride, whose gap may be several eV too narrow.", "r²SCAN+U can choose the wrong magnetic order, or give one to a crystal that really has none."], "structure": {"cell": {"a": 5.363, "c": 6.443}, "sites": [["Rb", "2c", 0, 0.5, 0.5], ["Fe", "2a", 0, 0, 0], ["F", "4e", 0, 0, 0.2934], ["F", "4g", 0.1868, 0.6868, 0]], "relaxed_in": "r²SCAN+U (U = 2.5 eV on Fe)", "starting_structure": "a calculated one from the Materials Project"}, "values": {"static_permittivity": null, "electronic_permittivity": 2.3, "ionic_permittivity": null, "refractive_index": 1.52, "principal_refractive_indices": [1.517, 1.518, 1.518], "birefringence": 0.001, "reflectance_below_the_gap": 0.042, "electronic_polarisability_Å3_per_formula_unit": 6.7, "static_permittivity_tensor": null, "electronic_permittivity_tensor": [[2.3, 0, 0], [0, 2.3, 0], [0, 0, 2.3]], "born_charges_e": [{"site": "Rb", "mean": 1.27, "tensor": [[1.24, 0.01, 0], [0.01, 1.24, 0], [0, 0, 1.33]]}, {"site": "Fe", "mean": 3.49, "tensor": [[3.6, -0.28, 0], [0.28, 3.6, 0], [0, 0, 3.28]]}, {"site": "F1", "mean": -1.15, "tensor": [[-0.89, 0.03, 0], [-0.03, -0.89, 0], [0, 0, -1.68]]}, {"site": "F2", "mean": -1.23, "tensor": [[-1.54, 0.79, 0], [0.79, -1.54, 0], [0, 0, -0.62]]}], "infrared_active_frequencies_cm-1": [58, 65, 87, 136, 178, 219, 278, 360, 488, 520], "permittivity_that_each_adds": null, "other_optical_frequencies_cm-1": [-40, 32, 168, 168, 170, 184, 258, 304, 429, 444, 509, 516, 600], "highest_polar_longitudinal_frequency_cm-1": 621}, "ground_state": {"method": "r²SCAN+U", "program": "dft", "energy_above_hull_meV_per_atom": 7, "magnetic_order": "antiferromagnetic"}, "notes_on_the_results": {"notes": ["The static permittivity is too unsure to count as a result. A vibration at Γ is imaginary, at 40i cm⁻¹, so in r²SCAN+U the crystal would distort, unless zero-point motion or heat holds it. The ions' response holds only at a minimum. Moving the atoms along the vibration at 40i cm⁻¹ would lower the space group to P2_1/c or C2/m, or further, depending on how its components are combined. As calculated, the static permittivity would be 9.08 in the plane of a and b and 12.2 along c, with a mean of 10.1.", "The lowest optical vibration's kinetic energy is 100% F, and the highest one's 100% F.", "By site, the lowest vibration's kinetic energy is 52% F1 and 48% F2.", "The structure's symmetry forbids piezoelectricity.", "For comparison, the crystal was relaxed again and calculated wholly in PBEsol, with a U of 3.5 eV on Fe. Its volume there is 0.4% larger. Its gap on the k-mesh is then 2.87 eV. That gives a mean electronic permittivity of 2.64 and no firm static one, with the lowest vibration at 45i cm⁻¹. That relaxation, and any run in PBEsol with phonons or Berry phases, count in this record's times, but not in its values.", "The remaining notes are on the crystal's structure and ground state.", "The crystal lies 7 meV per atom above another structure of this formula, a measured one (COD 1000439) in space group Pbcm."]}, "run_times": {"this_property": ["r²SCAN+U finite-difference Γ-point phonons with their ground state (24 atoms, 32 k-points, spin-polarised): 1.9 min on 16 vCPUs (AMD EPYC).", "r²SCAN+U single point with Berry-phase polarisation (24 atoms, 50 k-points, spin-polarised): 18 s on 4 vCPUs (AMD EPYC).", "r²SCAN+U single point with Berry-phase polarisation, 10 runs (24 atoms, 50 k-points, spin-polarised): 12 to 26 s each on 16 vCPUs (AMD EPYC), summing to 3.0 min.", "HSE06 single point (24 atoms, 8 k-points, spin-polarised): 15 s on 16 vCPUs (AMD EPYC).", "HSE06 DFPT permittivity and Born charges with their ground state (24 atoms, 8 k-points, further k-points of its own for the field's response, spin-polarised): 2.0 min on 32 vCPUs (AMD EPYC).", "PBEsol+U single point, 2 runs (24 atoms, spin-polarised): 12 s (32 k-points) and 21 s (100 k-points) on 4 vCPUs (AMD EPYC).", "PBEsol+U relaxation (24 atoms, 32 k-points, spin-polarised, 5 steps): 6 s on 16 vCPUs (AMD EPYC).", "PBEsol+U single point with band energies (24 atoms, 100 k-points, bands at 28 k-points, spin-polarised): 12 s on 16 vCPUs (AMD EPYC).", "PBEsol+U single point with band energies (24 atoms, 100 k-points, bands at 4 k-points, spin-polarised): 21 s on 4 vCPUs (AMD EPYC).", "PBEsol+U DFPT Γ-point phonons, permittivity and Born charges with their ground state (24 atoms, 75 k-points, further k-points of its own for the field's response, spin-polarised): 2.2 min on 16 vCPUs (AMD EPYC).", "Together these used 3.2 vCPU-hours."]}}